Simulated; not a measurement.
{"formula": "Sm2Sn2O7", "space_group": "Fd-3m", "property": "relaxed structure and formation energy", "method": {"name": "r²SCAN", "program": "our DFT code", "known_error": "On compounds of trivalent lanthanides with 4f in the core in our tests, it missed measured volumes by 1.5% and five formation enthalpies by 0.1 eV per atom on average. Its competing phases and elements may have used any of our builds. Put on one zero, their energies agreed within 0.13 meV per atom in nine of ten, but about one magnetic run in fifty ended in another state."}, "notes": ["A learned potential took the relaxation's first steps, and DFT finished it. No distortion of lower symmetry was looked for, except any that an order of spins or orbitals brings, so the crystal may be unstable against one.", "The values with spin–orbit coupling rest on a further run, with no atom moved. All the others leave it out.", "The hull is built from a list of measured and predicted phases of these elements, in the same method. Most of those were relaxed by a learned potential and then loosely by DFT, which in a few left the potential's cell as it was.", "A label such as O1 counts that element's sites, in the structure's order.", "The formation energy is relative to rhombohedral Sm, grey Sn and O₂ molecules.", "Our list of phases has no other structure of this formula, so none was compared.", "Sm is calculated as trivalent, with its 4f electrons held in the core, so their moment and levels are left out. Its PAW file is pslibrary's, regenerated with an added f projector that was set by agreement with VASP.", "Holding 4f in the core leaves false steps in formation energy from one lanthanide to the next. In our tests against measurement, and relative to La₂O₃, the sesquioxides in plain r²SCAN are bound too weakly by 0.4 eV for each Pr, 0.25 for Nd and 0.1 for Sm, and too strongly by up to 0.1 for Tb to Er and 0.2 for Tm. Gd's and Lu's, with 4f in the valence, are 0.15 and 0.2 too weak on that scale. The steps are smaller in alloys. The energy above the hull mostly cancels these steps. A frozen 4f shell overstates the lanthanides' contraction. In our r²SCAN tests against measured cells, insulators' volumes were typically 2% too large with Pr or Nd and 1 to 2% too small with Dy to Tm, against 0.5% too large with Y, La or Lu. Sm's empty 4f level may really lie below the conduction band, and narrow the gap.", "The gap in r²SCAN is usually too narrow, unless a real 4f level lies inside it.", "Its values with spin–orbit coupling are our DFT code's without it, plus the changes that VASP finds in r²SCAN, since our DFT code can't add it with our PAW files that hold 4f electrons in the core."], "structure": {"origin_choice": 2, "cell": {"a": 10.526}, "sites": [["Sm", "16c", 0, 0, 0], ["Sn", "16d", 0.5, 0.5, 0.5], ["O", "8a", 0.125, 0.125, 0.125], ["O", "48f", 0.4154, 0.125, 0.125]], "relaxed_in": "r²SCAN", "before_relaxation": {"source": "a calculated one from the Materials Project", "space_group": "Fd-3m", "origin_choice": 2, "cell": {"a": 10.535}, "sites": [["Sm", "16c", 0, 0, 0], ["Sn", "16d", 0.5, 0.5, 0.5], ["O", "8a", 0.125, 0.125, 0.125], ["O", "48f", 0.4153, 0.125, 0.125]]}}, "values": {"formation_energy_eV_per_atom": -2.825, "energy_above_hull_meV_per_atom": 0, "band_gap_eV": 3.6, "gap_is_direct": true, "least_direct_gap_eV": 3.6, "density_g_per_cm3": 7.41, "volume_Å3_per_atom": 13.25, "magnetic_order_without_4f_moments": "none", "formation_energy_with_spin_orbit_eV_per_atom": -2.816, "band_gap_with_spin_orbit_eV": 3.58, "least_direct_gap_with_spin_orbit_eV": 3.58, "dimensions_of_bonding": 3, "is_polar": false, "nearest_neighbours_Å": {"Sn–O": 2.06, "Sm–O": 2.28}, "neighbours": {"Sm": "8 O (2 at 2.28 and 6 at 2.55 Å)", "Sn": "6 O at 2.06 Å [SnO₆ octahedron, angles 82 to 98°]", "O1": "4 Sm at 2.28 Å", "O2": "2 Sn at 2.06 Å (129° apart) and 2 Sm at 2.55 Å"}, "shortest_distances_of_other_pairs_Å": {"Sm–Sm": 3.72, "Sm–Sn": 3.72, "Sn–Sn": 3.72}, "lowest_mixture_of_other_formulas": [{"formula": "SnO2", "space_group": "P4_2/mnm", "share_of_atoms": 0.545, "formation_energy_eV_per_atom": -1.869, "structure_is_from": "the Materials Project"}, {"formula": "Sm2O3", "space_group": "Ia-3", "share_of_atoms": 0.455, "formation_energy_eV_per_atom": -3.729, "structure_is_from": "the Materials Project"}], "energy_above_that_mixture_meV_per_atom": -110}, "measured": ["The measured enthalpy of formation is −2.882 eV per atom, by drop calorimetry, taken here to be of the form with space group Fd-3m (assessed by Khoroshilov et al., 2022).", "The measured magnetic order is antiferromagnetic, in an all-in-all-out pattern, at 0.075 K, by neutron diffraction, on a powder (Peçanha-Antonio et al., arXiv:1901.00980, 2019). The calculation holds the 4f electrons of Sm in the core, and so leaves out their moments.", "The measured ordered moment of its Sm atoms is 0.25 μB, at 0.075 K, by neutron diffraction, on a powder (Peçanha-Antonio et al., arXiv:1901.00980, 2019). The calculation holds the 4f electrons of Sm in the core, and so leaves out their moments.", "The measured Néel temperature is 0.44 K, from the heat capacity, on a polycrystal (Peçanha-Antonio et al., arXiv:1901.00980, 2019). The calculation holds the 4f electrons of Sm in the core, and so leaves out their moments.", "A measured enthalpy of formation is usually for about 298 K, and from the elements in their standard states. It includes zero-point motion and the heat that the compound and its elements take up from 0 K, which a calculated formation energy leaves out.", "A real order can be non-collinear, or repeat over a longer distance than any of the few arrangements that are calculated.", "Measured: formation enthalpy -3059 kJ/mol (drop solution calorimetry with the oxides' enthalpies).", "Measured: formation enthalpy -2.882 eV/atom (drop solution calorimetry with the oxides' enthalpies)."], "notes_on_the_results": {"notes": ["Through its 8 O, Sm shares edges with 6 Sm and 6 Sn. Through its 6 O, Sn shares edges with 6 Sm, and corners with 6 Sn (Sn–O–Sn 129°).", "The relaxed crystal is itself among the listed phases, one from the Materials Project, and the Materials Project or the COD lists a sample in its space group.", "No moments survive from a start with parallel spins.", "The band gap is direct, at Γ.", "In VASP's r²SCAN, the gap with spin–orbit coupling is 3.59 eV, against 3.60 eV without it."]}, "run_times": {"relaxation_and_ground_state": ["The learned potential PET-OMat, first guess at the structure, which DFT may not use (22 atoms): 9 s on 4 vCPUs (Intel Xeon).", "Our DFT code, r²SCAN single point, 2 runs (22 atoms): 7 s (3×3×3 k-mesh, spin-polarised) and 7 s (5×5×5 k-mesh) on 4 vCPUs (AMD EPYC 9R45).", "Our DFT code, r²SCAN relaxation (22 atoms, 3×3×3 k-mesh, 5 steps): 8 s on 4 vCPUs (AMD EPYC).", "Our DFT code, r²SCAN single point with band energies, 2 runs (22 atoms, 3×3×3 k-mesh): 9 s (bands at 2 k-points) and 22 s (bands at 20 k-points) on 4 vCPUs (Intel Xeon Platinum 8259CL)."]}}